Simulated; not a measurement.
{"series": "The resistance of grain boundaries in IrAl (CsCl type): the misorientation of the (114) twin, on other planes through [1-10]", "what_changes": "the plane's inclination to (114). A member keeps its usual name, which may be another description of the same boundary.", "about": "These values are gathered from the members' own records, and the series may have further members that aren't given here. A pair of members is compared in the methods that have both. The methods disagree on it if two put it in opposite orders, each by more than any stated margin, and it's otherwise too close to tell if one is within that margin. Signs are counted likewise. A percentage is null where the mean size is within the margin. Agreement between methods doesn't show that they're right.", "quantities": [{"quantity": "the specific resistance at 300 K, in fΩ m²", "methods_and_checks": ["Landauer transmission from plane-wave DFT, in r²SCAN, PBEsol, LAK (the meta-GGA of Lebeda, Aschebrock and Kümmel) and PBEsol+SOC (with spin–orbit coupling), across one flat, ordered boundary that r²SCAN relaxed from potentials' proposals. The resistance leaves out the perfect crystals' ballistic one. We found no usable measurement of the resistance of a boundary or fault in such a compound. On elemental metals' clean boundaries this method missed its lab check, as in earlier studies, since real polycrystals resisted up to several times as much."], "members": [{"member": "Σ9 (114)[1-10] symmetric tilt boundary, at 0.0°", "note": "In the transmission's longer slab r²SCAN leaves a force of 0.18 eV/Å on a relaxed atom.", "r²SCAN": 7.87, "PBEsol": 7.15, "LAK": 9.47, "PBEsol+SOC": 8.1}, {"member": "Σ9 (111)/(-1-15)[1-10] asymmetric tilt boundary, at 35.3°", "note": "In r²SCAN, PBEsol, LAK and PBEsol+SOC: a crystal's potential in the slab strays from its bulk's by over 0.15 eV somewhere, so the slab may be too short. In the transmission's longer slab r²SCAN leaves a force of 0.23 eV/Å on a relaxed atom.", "r²SCAN": 12.7, "PBEsol": 12.1, "LAK": 14.0, "PBEsol+SOC": 13.6}, {"member": "Σ9 (552)/(-1-12)[1-10] asymmetric tilt boundary, at 54.7°", "note": "In r²SCAN, PBEsol, LAK and PBEsol+SOC: a crystal's potential in the slab strays from its bulk's by over 0.15 eV somewhere, so the slab may be too short. In the transmission's longer slab r²SCAN leaves a force of 0.17 eV/Å on a relaxed atom.", "r²SCAN": 11.5, "PBEsol": 9.86, "LAK": 14.9, "PBEsol+SOC": 10.8}, {"member": "Σ9 (221)[1-10] symmetric tilt boundary, at 90.0°", "note": "In r²SCAN, PBEsol, LAK and PBEsol+SOC: a crystal's potential in the slab strays from its bulk's by over 0.15 eV somewhere, so the slab may be too short. In the transmission's longer slab r²SCAN leaves a force of 0.16 eV/Å on a relaxed atom.", "r²SCAN": 5.27, "PBEsol": 4.31, "LAK": 8.04, "PBEsol+SOC": 5.96}], "agreement": {"margin": 0.02, "all methods": {"on_each_member's_sign": {"agree": 4, "disagree": 0}, "on_each_pair's_order": {"agree": 5, "disagree": 1}}, "PBEsol against r²SCAN": {"on_each_member's_sign": {"agree": 4, "disagree": 0}, "on_each_pair's_order": {"agree": 6, "disagree": 0}, "mean_difference": -0.98, "mean_absolute_difference_as_percent_of_the_mean_size": 10.5, "mean_absolute_difference_in_changes_between_members_as_percent_of_their_mean_size": 13.0}, "LAK against r²SCAN": {"on_each_member's_sign": {"agree": 4, "disagree": 0}, "on_each_pair's_order": {"agree": 5, "disagree": 1}, "mean_difference": 2.27, "mean_absolute_difference_as_percent_of_the_mean_size": 24.3, "mean_absolute_difference_in_changes_between_members_as_percent_of_their_mean_size": 28.8}, "PBEsol+SOC against r²SCAN": {"on_each_member's_sign": {"agree": 4, "disagree": 0}, "on_each_pair's_order": {"agree": 6, "disagree": 0}, "mean_difference": 0.28, "mean_absolute_difference_as_percent_of_the_mean_size": 6.7, "mean_absolute_difference_in_changes_between_members_as_percent_of_their_mean_size": 20.3}}}]}